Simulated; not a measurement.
{"formula": "SrCuAl", "space_group": "C2/m", "property": "relaxed structure and formation energy", "method": {"name": "r²SCAN", "program": "dft", "known_error": "On alloys and other crystals with few anions or none in our tests, it missed measured formation enthalpies by 0.05 eV per atom and volumes by 1.5% on average. Its competing phases and elements may have used any of our builds. Put on one zero, their energies agreed within 0.13 meV per atom in nine of ten, but about one magnetic run in fifty ended in another state."}, "notes": ["A learned potential took the relaxation's first steps, and DFT finished it. No distortion of lower symmetry was looked for, except any that an order of spins or orbitals brings, so the crystal may be unstable against one.", "The hull is built from a list of measured and predicted phases of these elements, in the same method. Most of those were relaxed by a learned potential and then loosely by DFT, which in a few left the potential's cell as it was.", "In our tests the cohesive energies of 22 transition metals missed by 0.4 eV per atom on average, and a compound carries its elements' errors in proportion.", "The states at the Fermi level are averaged over about 0.1 eV.", "The formation energy is relative to fcc Sr (ferromagnetic in r²SCAN, unlike the real metal; the moments lower that metal by about 8 meV per Sr atom), fcc Cu and fcc Al."], "values": {"formation_energy_eV_per_atom": -0.214, "energy_above_hull_meV_per_atom": 47, "cohesive_energy_eV_per_atom": 3.31, "band_gap_eV": 0.0, "states_at_fermi_level_per_eV_per_atom": 0.5, "unenhanced_sommerfeld_coefficient_mJ_per_K2_per_mol_of_atoms": 1.18, "density_g_per_cm3": 4.05, "volume_Å3_per_atom": 24.36, "magnetic_order": "none", "dimensions_of_bonding": 3, "is_polar": false, "nearest_neighbours_Å": {"Cu–Al": 2.44, "Sr–Cu": 2.97}, "neighbours": {"Sr": "5 Cu at 2.97 to 3.77 Å, 7 Al at 3.41 to 3.70 Å and 1 Sr at 3.76 Å", "Cu": "3 Al (2 at 2.44 and 1 at 2.45 Å), 2 Cu at 2.62 Å and 4 Sr (1 at 2.97, 1 at 3.15 and 2 at 3.51 Å)", "Al": "3 Cu (2 at 2.44 and 1 at 2.45 Å), 7 Sr at 3.41 to 3.70 Å and 1 Al at 3.72 Å"}, "lowest_mixture_of_other_formulas": [{"formula": "SrCuAl2", "space_group": "Cmcm", "share_of_atoms": 0.444, "formation_energy_eV_per_atom": -0.327, "structure_is_by_analogy": true}, {"formula": "SrCu2Al", "space_group": "R-3m", "share_of_atoms": 0.444, "formation_energy_eV_per_atom": -0.258, "structure_is_by_analogy": true}, {"formula": "Sr", "share_of_atoms": 0.111}], "energy_above_that_mixture_meV_per_atom": 47}, "structure": {"cell": {"a": 12.241, "b": 4.325, "c": 5.682, "beta": 103.67}, "sites": [["Sr", "4i", 0.1105, 0, 0.3197], ["Cu", "4i", 0.206, 0, 0.886], ["Al", "4i", 0.3895, 0, 0.1748]], "relaxed_in": "r²SCAN", "before_relaxation": {"source": "a calculated one from the Alexandria database", "space_group": "C2/m", "cell": {"a": 12.274, "b": 4.314, "c": 5.695, "beta": 103.09}, "sites": [["Sr", "4i", 0.1117, 0, 0.3214], ["Cu", "4i", 0.2073, 0, 0.8832], ["Al", "4i", 0.3943, 0, 0.1738]]}}, "notes_on_the_results": {"notes": ["Another structure of this formula, one from Alexandria in space group P4/nmm, lies 8 meV per atom above the crystal.", "No lower state came from starting with parallel spins."]}, "run_times": {"relaxation_and_ground_state": ["The learned potential PET-MAD, first guess at the structure, which DFT may not use (6 atoms): 13 s on 4 vCPUs (AMD EPYC).", "r²SCAN single point, 5 runs (6 atoms): from 13 s (243 k-points, light settings) to 31 s (675 k-points) on 4 vCPUs (Intel Xeon), summing to 97 s.", "r²SCAN relaxation, 2 runs (6 atoms): 11 s (288 k-points, 6 steps) and 21 s (675 k-points, 5 steps) on 16 vCPUs (Intel Xeon).", "r²SCAN single point with band energies (6 atoms, 315 k-points, bands at 433 k-points): 26 s on 16 vCPUs (Intel Xeon).", "Together these used 23 vCPU-minutes."]}}